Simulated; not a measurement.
{"formula": "Y2Zn3Ga4Al", "space_group": "P-4m2", "property": "Bader charges", "method": {"name": "r²SCAN, with Bader's analysis of the density", "program": "our DFT code", "known_error": "In our tests on over 100 crystals, our DFT code's and VASP's mean charges of an element differed by 0.01 e in the median, and by about 0.3 e at most, in perchlorates, where our DFT code's match a calculation with all the electrons."}, "notes": ["Sites are numbered by element in the order of the structure's list, and are given only where an element's atoms differ by 0.05 e or more.", "A Bader charge is not an oxidation state: in a salt it's usually smaller, and in an alloy it also counts how the atoms share the space.", "Our own script averages the atoms' charges, and gives any maximum of the density on a bond between two like atoms of a non-metal or metalloid to those atoms.", "Electrons between the atoms, as in an electride, count as an atom's unless the density has a maximum there."], "structure": {"cell": {"a": 4.104, "c": 10.75}, "sites": [["Y", "2g", 0, 0.5, 0.2538], ["Zn", "1a", 0, 0, 0], ["Zn", "2g", 0, 0.5, 0.6364], ["Ga", "1c", 0.5, 0.5, 0.5], ["Ga", "1d", 0, 0, 0.5], ["Ga", "2g", 0, 0.5, 0.8574], ["Al", "1b", 0.5, 0.5, 0]], "relaxed_in": "r²SCAN", "starting_structure": "a calculated one from the Alexandria database"}, "values": {"mean_charges_e": {"Y": 1.64, "Zn": -0.39, "Ga": -0.84, "Al": 1.27}, "charges_of_unlike_sites_e": {"Zn1": -0.24, "Zn2": -0.47, "Ga1": -0.32, "Ga2": -0.32, "Ga3": -1.36}, "mean_basin_volumes_Å3": {"Y": 16.8, "Zn": 17.2, "Ga": 21.2, "Al": 11.0}}, "ground_state": {"method": "r²SCAN", "program": "our DFT code", "energy_above_hull_meV_per_atom": 14, "magnetic_order": "none"}, "run_times": {"this_property": ["Our DFT code, r²SCAN single point with Bader charges (10 atoms, 486 k-points): 41 s on 4 vCPUs (AMD EPYC)."]}}